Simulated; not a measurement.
{"property": "core-level binding energies and their shifts (XPS)", "surface": "hydroxylated β-Ga₂O₃(010), with 5.8 terminal OH and 5.8 bridging OH per nm²", "species": "What this step leaves on the surface.", "step": "Co-reactant's ligand exchange, on hydroxylated β-Ga₂O₃(010), with 5.8 terminal OH and 5.8 bridging OH per nm²: first GaEt₃ binds at O–H and loses Et as C₂H₆; and in this step H₂O replaces the grafted group's Et with OH, releasing C₂H₆", "equation": "O–GaEt₂* + H₂O → O–GaEt(OH)* + C₂H₆", "notation": "A star marks what is bound to the surface. The atoms before a grafted atom count the surface's hydrogens that its ligands have taken, and it may be bonded to more. Et is ethyl.", "molecules": ["GaEt₃, triethylgallium (TEGa)", "H₂O, water", "C₂H₆, ethane"], "structure_from": "r²SCAN+rVV10 in our DFT code relaxed it, after a search with a learned potential. In that functional the step's energy is -1.78 eV, where a negative one is downhill. That doesn't show that the step occurs, and the product may have lower forms.", "series": ["Core levels after a step on several surfaces: first GaEt₃ binds at X–H and loses Et as C₂H₆; and in this step H₂O replaces the grafted group's Et with OH, releasing C₂H₆, changing the surface", "Core levels after a step on hydroxylated β-Ga₂O₃(010), with 5.8 terminal OH and 5.8 bridging OH per nm²: first GaL₃ binds at O–H and loses L as HL; and in this step H₂O replaces the grafted group's L with OH, releasing HL, changing the ligand L", "Core levels after a step on hydroxylated β-Ga₂O₃(010), with 5.8 terminal OH and 5.8 bridging OH per nm²: H₂O replaces one Et of grafted GaEt₃, changing the number of ligands lost to the surface before"], "slab": "The slab was cut from the bulk crystal, with 6 planes, of which the lowest 2 are held. Water was split on it, at places that were sought with the learned potential PET-MAD and ranked in r²SCAN+rVV10. Its back has the same ending, which is held too. Here its cell has 89 O, 49 Ga, 37 H and 2 C in all, on 1.37 nm², which makes 0.73 of the added species per nm². The clean face is metastable, as a rearranged form of a slab of 168 atoms lies about 0.9 eV lower in r²SCAN+rVV10.", "definition": "A binding energy is the energy that takes one electron out of that atom's core shell, with the other electrons relaxed and the nuclei held, as in the main line of an X-ray photoelectron spectrum (XPS). It counts from the clean face's vacuum level, with the substrate's own lines held where they are on the clean face, as spectra are aligned in practice. A measured spectrum counts from the sample's Fermi level, and so lies several eV lower, so it's the distances between the lines here, the substrate's included, that compare with one. A shift is this line less the other, so that a positive one is a higher binding energy. Its initial-state part is the change in the depth of the shell's Kohn–Sham level without a hole, and its final-state part is the rest, which is negative where the hole is better screened. Satellites, multiplets and vibrations are left out.", "method": "Plane-wave PAW DFT in VASP 6.6.1, in r²SCAN, HSE06 and PBEsol, all on that one structure, with a cutoff of 450 eV, real-space projectors, Gaussian smearing of 0.05 eV, the Γ point, and the Coulomb kernel cut off across the vacuum. The PAW files are O, Ga_d, H and C. Each energy is the difference of two self-consistent total energies, with and without the hole (ΔSCF). The hole is spherical and has no spin, and the rest of the core is frozen. The runs have no spin. The electron leaves the slab. Our own classical correction turns the thin slab, with a hole in every cell, into a thick solid with one hole. It treats the hole as a charge in a layered dielectric (after Komsa and Pasquarello, Phys. Rev. Lett. 110, 095505, 2013), whose permittivity is the slab's own answer to a field in r²SCAN. With a hole the bands' fillings are held, with few or no empty bands, so VASP's warnings of too few bands and of their order are expected. The energy is minimised until a step gains under 3 meV, or for at most 16 steps (twice, if those still gain over 30), in PBEsol from the ground state's orbitals, and then in each other functional from the last one's. That aims at the state which grows out of the ground state, though where the hole pulls an empty level down, electrons can drift into it. Charges are Bader's, from critic2, and count the hole's own. They're only a rough guide to a shift, since a hole makes its atom's basin swell, and the border between two atoms of one element moves easily. So a species' gain of Bader electrons overstates what the hole draws from the slab, most of all where its atom is bonded to the surface. A bond here is a distance within about 0.4 Å of the sum of two covalent radii.", "scale": "The calculation gives only differences, so each functional is made to match one measured line of each element, which no shift depends on: Ga 2p3/2 at 1116.4 eV from the Fermi level in gallium (as given by the X-Ray Data Booklet), with HSE06 made to match r²SCAN on GaMe3 gas instead; O 1s at 539.9 eV in H2O gas (as given by Ozaki et al., 2016); C 1s at 290.84 eV in CH4 gas (as given by Wang and Chong, 2025). ", "known_errors": "Our lab check was on OH, water and small molecules on oxides, half of them on TiO₂. r²SCAN missed 14 measured shifts between two lines of one element in one sample by 0.30 eV on average, or 11% of their mean size (HSE06 by 0.31 eV and PBEsol by 0.29 eV), and by 1.1 at most, and had the right sign in 14 of the 14 of 0.2 eV or more. It missed 4 distances between lines of unlike elements by 0.34 eV on average, or 0.16% (HSE06 by 0.26 eV and PBEsol by 0.53 eV), and by 0.5 at most. That met our own marks. It had no case like this one, with such a species on this sort of substrate, so these values' errors may be larger. The scale of Ga is set in a metallic crystal, and carries over to other materials less well. On such scales r²SCAN's binding energies of gases were off from measurements by -0.1 to +0.1 eV for Sn, -1.2 to -0.3 eV for Ti, -1.1 to -0.3 eV for Cr, +0.3 to +0.4 eV for Fe and +0.2 to +0.9 eV for Co (at most 0.3%), and no other element was tested. A distance between such a line and another element's has that error too, and shifts between like compounds should be surer. On the molecules by which we chose the PAW files, r²SCAN's shifts differed on average from those of all-electron PySCF, whose whole core relaxes, by 0.04 eV for Ga (2%; 4 molecules; 0.29 eV in the final-state part alone), 0.03 eV for O (2%; 8 molecules; 0.05 eV in the final-state part alone) and 0.05 eV for C (1%; 10 molecules; 0.03 eV in the final-state part alone). In tests on a few insulators and semiconductors, a line moved by 0.03 eV on average and 0.16 at most with the holes twice as far apart, at the same coverage (21 holes, in PBEsol); by 0.03 eV on average and 0.10 at most with a thicker slab (9 holes, in PBEsol); by 0.01 eV on average and 0.08 at most with a finer k-mesh (15 holes, in PBEsol); by 0.03 eV on average and 0.13 at most with a cutoff of 600 eV and exact projectors (9 holes, in r²SCAN). Between our thin slabs of one compound, the distance of the substrate's own lines from each other varies by up to about 0.4 eV (0.7 in SrTiO₃). No shift of a surface species from a free molecule was checked against measurements, and such a one also has the error of the face's vacuum level. The lines are for this coverage, and include the field of the species in the other cells. In three PBEsol tests outside metals, a quarter of the coverage moved a line by 0.14 to 0.37 eV, or 14 to 27% of the species' change to the vacuum level. A line also depends on its structure: bonds 0.02 Å shorter moved one molecule's Hf 4f by 0.22 eV.", "substrate": {"about": "Its own lines are of a hole on one atom near the clean slab's middle, which is only 6 Å under its outermost atoms, moved by their initial-state shifts to the mean of that element's atoms there.", "binding_energy_eV": {"Ga 2p3/2": {"r²SCAN": 1122.49, "HSE06": 1122.66, "PBEsol": 1122.23}, "O 1s": {"r²SCAN": 535.74, "HSE06": 535.76, "PBEsol": 535.77}}, "standard_deviation_of_those_atoms'_levels_in_r²SCAN_eV": {"Ga": 0.1, "O": 0.19}, "electronic_permittivity_in_the_slab's_middle_in_r²SCAN": 3.7, "change_of_the_vacuum_level_from_the_clean_face's_in_r²SCAN_eV": -0.3}, "lines": [{"line": "Ga 2p3/2", "atom": "Ga1", "which_is": "Ga in C2H6GaO, bonded to O and C, and to 2 O of the surface", "atoms_like_it_with_itself": 1, "bond_lengths_ang": {"O": [1.92], "C": [1.95], "surface O": [1.85, 1.96]}, "height_over_the_clean_face's_outermost_heavy_atom_ang": -0.1, "binding_energy_eV": {"r²SCAN": 1122.85, "HSE06": 1122.96, "PBEsol": 1122.63}, "shifts": [{"from": "the substrate's own line", "eV": {"r²SCAN": 0.36, "HSE06": 0.3, "PBEsol": 0.4}, "initial-state_part_in_r²SCAN_eV": 0.36, "final-state_part_in_r²SCAN_eV": 0.0}, {"from": "free GaEt3's Ga bonded to 3 C", "eV": {"r²SCAN": 0.09, "HSE06": 0.19, "PBEsol": -0.03}, "initial-state_part_in_r²SCAN_eV": 0.62, "final-state_part_in_r²SCAN_eV": -0.53}], "in_r²SCAN": {"bader_charge_without_and_with_the_hole_e": [1.68, 2.02], "species'_gain_of_bader_electrons_with_the_hole": 0.33, "correction_for_the_hole's_images_already_included_eV": 2.56}}, {"line": "O 1s", "atom": "O2", "which_is": "O in C2H6GaO, bonded to H and Ga, and to Ga of the surface", "atoms_like_it_with_itself": 1, "bond_lengths_ang": {"H": [0.96], "Ga": [1.92], "surface Ga": [2.09]}, "hydrogen_bonds": ["accepted from O, 1.83 Å from the H"], "height_over_the_clean_face's_outermost_heavy_atom_ang": -0.4, "binding_energy_eV": {"r²SCAN": 537.25, "HSE06": 537.24, "PBEsol": 537.21}, "shifts": [{"from": "the substrate's own line", "eV": {"r²SCAN": 1.51, "HSE06": 1.48, "PBEsol": 1.44}, "initial-state_part_in_r²SCAN_eV": 0.62, "final-state_part_in_r²SCAN_eV": 0.89}, {"from": "free H2O's O bonded to 2 H", "eV": {"r²SCAN": -2.65, "HSE06": -2.66, "PBEsol": -2.69}, "initial-state_part_in_r²SCAN_eV": 0.48, "final-state_part_in_r²SCAN_eV": -3.13}], "in_r²SCAN": {"bader_charge_without_and_with_the_hole_e": [-1.29, -0.8], "species'_gain_of_bader_electrons_with_the_hole": 0.25, "correction_for_the_hole's_images_already_included_eV": 2.51}}, {"line": "C 1s", "atom": "C3", "which_is": "C in C2H6GaO, bonded to 2 H, C and Ga", "atoms_like_it_with_itself": 1, "bond_lengths_ang": {"H": [1.09, 1.09], "C": [1.53], "Ga": [1.95]}, "height_over_the_clean_face's_outermost_heavy_atom_ang": 1.6, "binding_energy_eV": {"r²SCAN": 289.42, "HSE06": 289.48, "PBEsol": 289.48}, "shifts": [{"from": "free GaEt3's C bonded to 2 H, C and Ga", "eV": {"r²SCAN": -0.07, "HSE06": -0.04, "PBEsol": -0.12}, "initial-state_part_in_r²SCAN_eV": 0.79, "final-state_part_in_r²SCAN_eV": -0.86}], "in_r²SCAN": {"bader_charge_without_and_with_the_hole_e": [-0.34, -1.15], "species'_gain_of_bader_electrons_with_the_hole": 0.19, "correction_for_the_hole's_images_already_included_eV": 2.76}}, {"line": "C 1s", "atom": "C4", "which_is": "C in C2H6GaO, bonded to 3 H and C", "atoms_like_it_with_itself": 1, "bond_lengths_ang": {"H": [1.09, 1.09, 1.09], "C": [1.53]}, "height_over_the_clean_face's_outermost_heavy_atom_ang": 1.6, "binding_energy_eV": {"r²SCAN": 290.03, "HSE06": 290.06, "PBEsol": 289.97}, "shifts": [{"from": "free GaEt3's C bonded to 3 H and C", "eV": {"r²SCAN": -0.29, "HSE06": -0.27, "PBEsol": -0.37}, "initial-state_part_in_r²SCAN_eV": 0.63, "final-state_part_in_r²SCAN_eV": -0.92}], "in_r²SCAN": {"bader_charge_without_and_with_the_hole_e": [0.03, -1.07], "species'_gain_of_bader_electrons_with_the_hole": 0.13, "correction_for_the_hole's_images_already_included_eV": 2.8}}, {"line": "O 1s", "atom": "O5", "which_is": "surface O bonded to H and Ga, and to Ga of the species", "atoms_like_it_with_itself": 1, "bond_lengths_ang": {"H": [0.96], "Ga": [1.96], "species Ga": [1.96]}, "height_over_the_clean_face's_outermost_heavy_atom_ang": -0.3, "binding_energy_eV": {"r²SCAN": 537.88, "HSE06": 537.9, "PBEsol": 537.78}, "shifts": [{"from": "the substrate's own line", "eV": {"r²SCAN": 2.14, "HSE06": 2.14, "PBEsol": 2.01}, "initial-state_part_in_r²SCAN_eV": 1.19, "final-state_part_in_r²SCAN_eV": 0.95}], "in_r²SCAN": {"bader_charge_without_and_with_the_hole_e": [-1.3, -0.8], "correction_for_the_hole's_images_already_included_eV": 2.51}}, {"line": "Ga 2p3/2", "atom": "Ga6", "which_is": "surface Ga bonded to 5 O, and to O of the species", "atoms_like_it_with_itself": 1, "bond_lengths_ang": {"O": [1.89, 1.91, 1.97, 1.98, 2.07], "species O": [2.09]}, "height_over_the_clean_face's_outermost_heavy_atom_ang": -1.8, "binding_energy_eV": {"r²SCAN": 1122.3, "HSE06": 1122.46, "PBEsol": 1122.05}, "shifts": [{"from": "the substrate's own line", "eV": {"r²SCAN": -0.19, "HSE06": -0.2, "PBEsol": -0.18}, "initial-state_part_in_r²SCAN_eV": -0.44, "final-state_part_in_r²SCAN_eV": 0.25}], "in_r²SCAN": {"bader_charge_without_and_with_the_hole_e": [2.0, 2.41], "correction_for_the_hole's_images_already_included_eV": 2.37}}, {"line": "O 1s", "atom": "O7", "which_is": "surface O bonded to 2 Ga, and to Ga of the species", "atoms_like_it_with_itself": 1, "bond_lengths_ang": {"Ga": [1.85, 1.93], "species Ga": [1.85]}, "height_over_the_clean_face's_outermost_heavy_atom_ang": -1.8, "binding_energy_eV": {"r²SCAN": 536.05, "HSE06": 536.06, "PBEsol": 536.09}, "shifts": [{"from": "the substrate's own line", "eV": {"r²SCAN": 0.31, "HSE06": 0.3, "PBEsol": 0.32}, "initial-state_part_in_r²SCAN_eV": 0.16, "final-state_part_in_r²SCAN_eV": 0.15}], "in_r²SCAN": {"bader_charge_without_and_with_the_hole_e": [-1.28, -0.77], "correction_for_the_hole's_images_already_included_eV": 2.38}}], "agreement_of_the_functionals": {"shifts_whose_sign_they_agree_on": 7, "shifts_whose_sign_they_disagree_on": 0, "other_shifts_within_0.1_eV_of_zero_in_one_or_more": 2, "their_mean_span": "0.09 eV, or 11% of the shifts' mean size"}, "clean_face's_top_atoms'_binding_energies_in_r²SCAN_eV": ["O bonded to H and Ga, 0.2 Å deep: 536.30", "O bonded to H and Ga, 0.6 Å deep: 536.90", "Ga bonded to 4 O, 1.6 Å deep: 1122.52", "O bonded to H and 2 Ga, 1.7 Å deep: 536.92", "Ga bonded to 5 O, 1.9 Å deep: 1122.60", "Ga bonded to 6 O, 3.2 Å deep: 1122.49", "O bonded to 3 Ga, 1.9 Å deep: 535.66", "O bonded to 4 Ga, 3.3 Å deep: 535.92", "Ga bonded to 4 O, 3.4 Å deep: 1122.70"], "structure": {"about": "In Å, with z along the outward normal. The atoms with lines are numbered, and the rest of the species and the slab's nearest atoms follow.", "cell_ang": [[11.595, 0.0, 0.0], [-2.913, 11.854, 0.0], [0.0, 0.0, 24.0]], "atoms": ["Ga1 0.00 0.00 0.00", "O2 -1.37 1.32 -0.30", "C3 -0.33 -0.80 1.74", "C4 -1.43 -1.86 1.67", "O5 1.62 1.07 -0.22", "Ga6 -2.95 1.20 -1.67", "O7 0.04 -0.72 -1.70", "H -2.37 -1.44 1.31", "H -1.16 -2.68 0.99", "H -1.62 -2.31 2.65", "H 0.61 -1.24 2.10", "H -0.61 -0.01 2.44", "H -1.84 1.54 0.52", "H 1.73 1.82 0.37", "H -0.45 2.74 -1.00", "Ga -0.01 0.32 -3.22", "O -4.25 0.92 -0.32", "O -2.78 3.10 -1.80", "Ga 0.37 -2.62 -1.83", "Ga 2.72 1.18 -1.84", "O -4.15 1.18 -3.23", "O -2.72 -0.77 -1.67", "O -1.56 1.30 -3.20", "H -4.82 1.68 -0.20", "H -3.23 -1.25 -0.98", "O 1.42 -2.32 -0.31", "H 2.53 -1.20 -0.97", "H -4.46 -2.69 0.47", "O 3.05 -0.70 -1.66", "O -0.01 3.14 -1.77", "H -5.20 -0.24 -0.98", "O -4.14 -2.65 -0.44", "O -1.18 -2.75 -3.18", "O 3.04 3.03 -1.70", "H 1.68 -3.09 0.19", "O 1.48 -2.64 -3.33", "O 1.61 1.18 -3.32"]}, "run_times": ["the ground state of a slab in VASP, in PBEsol and then r²SCAN and then HSE06, with its answer to a field (177 atoms): 3,613 s on 16 vCPUs (AMD EPYC).", "a core hole of a slab in VASP, in PBEsol and then r²SCAN and then HSE06, 7 runs (177 atoms): 1,952 to 3,317 s each on 16 vCPUs (AMD EPYC, Intel Xeon)."]}